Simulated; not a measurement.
{"step": "SiCl3CH3* → SiCl2CH3* + Cl*", "face": "Ir(111)", "about": "Part of a network of reactions for the thermal atomic layer deposition of Ir on itself. The slab was cut from the crystal at rev-vdW-DF2's lattice (a = 3.859 Å), and is 11.1 Å thick, with its lowest 67% of atoms held. In rev-vdW-DF2's tests of this slab with Cl, CO and an adatom, a finer k-mesh than the energies' moved an energy of adsorption by up to 0.02 eV (1.0%), a wider cell (where the site was the same) by 0.05 eV (2.3%), and more held layers by 0.06 eV (2.9%), where the percentages are of those energies' mean size.", "method": "Plane-wave PAW DFT in our DFT code. rev-vdW-DF2 made the structures and vibrations, from starts that learned potentials proposed, and r²SCAN+rVV10, optB88-vdW and RPBE are single points on those structures. optB88-vdW is close kin to rev-vdW-DF2, so their agreement shows little, and RPBE has no dispersion, so it binds large fragments too weakly. A star marks what is adsorbed. Each fragment is alone in its cell on a clean face, where a film that grows is crowded and rough. Energies are electronic, with no zero-point energy unless they say so. The slab is Ir96, with its lowest 64 atoms held, in a cell of 1.03 nm² by 30 Å, with a dipole correction. Its k-mesh is 2×2 shifted for structures and 3×3 shifted for energies, which are extrapolated from a Gaussian smearing of 0.2 eV. Each energy had a search for lower electronic states. rev-vdW-DF2's also tested for a magnet, and the other methods have spin only where it found one. Wavenumbers are with the slab held still, so by the reduced mass the stretch of a bond to one of its atoms is too low, by up to about half where that atom is much the lighter. Reactants and products are each at their lowest found, and apart, from runs that aren't among those timed here. For a metal complex that any cycle doses, a whole silane, H2, O2, O3 and N2O, that is only among the forms in which it lands from the gas. Free molecules and solids were relaxed in rev-vdW-DF2 too, in cells and meshes of their own, and each method has one cutoff for them and the slab. Atoms count as bonded within 1.22 times the sum of their covalent radii plus 0.1 Å, and hollows of different stacking aren't told apart.", "search": "The learned potential PET-MAD began 18 scans and 40 guesses with the bonds half made, and refined the lowest, which it also tried at 24 other places. Another learned potential climbed from 32 copies of the lowest tops. DFT tried 3 of the lowest paths, and a lower one may exist. Moves between sites and conformers are taken to be faster than the step. One calculator jumped between all these structures, which is the likely cause of any warning on its trajectory's energy.", "known_errors": ["Against 15 barriers of small molecules on Ru, Rh, Ir and NiAl, derived from measurements (three are those of functionals that match molecular beams, one of them RPBE), the mean absolute error was 0.41 eV (46% of the mean size) in rev-vdW-DF2, 0.50 (55%) in r²SCAN+rVV10, 0.35 (39%) in optB88-vdW and 0.16 (18%) in RPBE. On average rev-vdW-DF2 put the 7 from the gas 0.56 eV (77%) too low, the 5 splittings on the surface 0.29 eV (31%) too low and the 3 recombinations 0.28 eV (22%) too high. In rev-vdW-DF2, 29 differences between them of over 0.2 eV (0.87 on average) were 58% off, and 86% had the right sign. So rev-vdW-DF2 missed our pass mark (0.2 eV and 25%, with differences under 50% off and 85% right in sign). RPBE met it. Trends between faces are barely tested. No measured case had a halogen, a precursor or a large ligand, or was on Mo or a silicide.", "A random 162 steps were searched again on PET-MAD alone, about three times as hard and from another seed. In rev-vdW-DF2 its top was over 0.1 eV lower (about 14% of a typical barrier) in 24, and that much higher in 11. Only 10 of the lower ones were converged saddles that lead to the products, and those were at most 0.5 eV lower.", "As a test of the program alone, VASP made r²SCAN+rVV10 single points on the same structures for 1099 steps of smaller fragments without spin. Its barriers differed from our DFT code's by a mean 0.004 eV (0.6% of their mean size), and by at most 0.03."], "outcome": "The top is a saddle that was converged on DFT's forces, with a negative curvature along its mode. DFT relaxations from its two sides gave the structures before and after it. Those could stop at 0.05 eV/Å, so either may be a shelf and no true minimum.", "top_above_the_reactants_eV": {"rev-vdW-DF2": 0.46, "r²SCAN+rVV10": 0.45, "optB88-vdW": 0.52, "RPBE": 0.84, "range": "0.39 eV, 69% of their mean size (0.07 eV without RPBE)"}, "top_above_the_free_molecule_eV": {"rev-vdW-DF2": -0.06, "r²SCAN+rVV10": -0.25, "optB88-vdW": -0.09, "RPBE": 1.29, "range": "1.54 eV, 364% of their mean size (0.19 eV without RPBE)", "signs": "differ, but only by RPBE's"}, "reaction_energy_eV": {"rev-vdW-DF2": -1.38, "r²SCAN+rVV10": -1.62, "optB88-vdW": -1.22, "RPBE": -0.78, "range": "0.84 eV, 67% of their mean size (0.40 eV without RPBE)", "signs": "agree"}, "rates": {"about": "By transition-state theory, at kT/h over the highest in free energy of the top and the two sides, with no tunnelling, diffusion or count of equivalent paths. Where two fragments meet, a constant is per site, and is to be multiplied by both coverages. The adsorbate's atoms vibrate harmonically on a rigid slab, with imaginary modes and those under 50 cm⁻¹ raised to that, which understates the entropy of what is loosely bound.", "°C": [200, 300, 400], "forward": {"rev-vdW-DF2_zero_point_change_to_the_top_eV": -0.01, "rev-vdW-DF2_prefactor_over_the_top_at_300_°C_per_s": "7.5e+11", "log10_rate_constant_per_s": {"rev-vdW-DF2": [7.1, 8.0, 8.6], "r²SCAN+rVV10": [7.2, 8.0, 8.6], "optB88-vdW": [6.4, 7.4, 8.1], "RPBE": [3.0, 4.5, 5.6], "range": [4.2, 3.5, 3.0], "range_without_RPBE": [0.8, 0.6, 0.5]}}, "backward": {"rev-vdW-DF2_zero_point_change_to_the_top_eV": -0.01, "rev-vdW-DF2_prefactor_over_the_top_at_300_°C_per_s": "6.4e+12", "log10_rate_constant_per_s": {"rev-vdW-DF2": [-6.7, -3.3, -0.9], "r²SCAN+rVV10": [-9.2, -5.4, -2.7], "optB88-vdW": [-5.7, -2.5, -0.2], "RPBE": [-4.5, -1.5, 0.7], "range": [4.7, 3.9, 3.4], "range_without_RPBE": [3.5, 2.9, 2.5]}}, "from_the_gas": {"about": "Of an ideal gas that is trapped at every collision, and then either leaves or takes this step, on 15 sites a nm².", "collisions_per_site_and_s_at_10_Pa": [6600.0, 6000.0, 5500.0], "log10_chance_per_collision": {"rev-vdW-DF2": [-4.0, -3.9, -3.8], "r²SCAN+rVV10": [-1.9, -2.2, -2.4], "optB88-vdW": [-3.6, -3.6, -3.5], "RPBE": [-18.3, -15.7, -13.9], "range": [16.4, 13.5, 11.5], "range_without_RPBE": [2.1, 1.7, 1.4]}}}, "in_rev-vdW-DF2": {"apart": {"SiCl3CH3*": "no bond to the slab", "SiCl2CH3*": "Si to 1 Ir; Cl to 1 Ir", "Cl*": "Cl to 3 Ir"}, "along_the_path": {"before": {"eV_against_the_top_on_the_structures_mesh": -0.47, "parting_Si5–Cl7_Å": 2.08, "bonded": "no bond to the slab"}, "top": {"eV_against_the_top_on_the_structures_mesh": 0.0, "parting_Si5–Cl7_Å": 2.14, "bonded": "Cl to 1 Ir (×2)"}, "after": {"eV_against_the_top_on_the_structures_mesh": -1.76, "parting_Si5–Cl7_Å": 3.69, "bonded": "Si to 1 Ir; Cl to 1 Ir (×2); Cl to 3 Ir"}}, "at_the_top": {"bonds_to_the_slab_Å": {"Cl6–Ir(s)": [2.58], "Cl7–Ir(s)": [2.6]}, "own_bonds_Å": {"C1–H2": 1.1, "C1–H3": 1.1, "C1–H4": 1.1, "C1–Si5": 1.86, "Si5–Cl6": 2.15, "Si5–Cl7": 2.14, "Si5–Cl8": 2.08}, "bader_charge_e": 0.07, "bader_charges_e": {"C1": -0.75, "H2": 0.06, "H3": 0.05, "H4": 0.06, "Si5": 2.62, "Cl6": -0.63, "Cl7": -0.63, "Cl8": -0.71}, "work_function_eV": {"clean": 5.75, "with_it": 5.14}, "d_band_centre_of_the_bonded_atoms_when_clean_eV": -2.13, "largest_move_of_a_slab_atom_Å": 0.06, "wavenumbers_cm-1": "96i 28 37 59 77 83 107 152 173 207 221 228 340 431 467 709 785 789 1229 1377 1378 2935 3025 3028", "structure_Å": "C1 0.00 0.00 3.32; H2 0.41 0.94 2.92; H3 0.25 -0.09 4.39; H4 0.44 -0.83 2.76; Si5 -1.85 -0.01 3.18; Cl6 -2.73 1.87 2.60; Cl7 -2.71 -1.89 2.60; Cl8 -2.61 0.00 5.11; Ir(s) -2.66 2.33 0.06; Ir(s) -2.66 -2.37 0.05"}}, "notes": ["SiCl3CH3* is taken as it lands from the gas, with no full bond from its Si to the slab. A form with one may be much lower, and may be the one in which it lands on another face.", "In RPBE the reactant lies above the free molecule at this structure, so that method's rates here mean little."], "run_times": ["a search for a fragment's poses with the learned potential PET-MAD (104 atoms): 607 s on 16 vCPUs (AMD EPYC).", "a search for a step's saddles with the learned potential PET-MAD (104 atoms): 1,819 s on 16 vCPUs (AMD EPYC).", "rev-vdW-DF2 search for a saddle and its ends in our DFT code, with the learned potential PET-MAD choosing the steps (104 atoms): 11,652 s on 16 vCPUs (Intel Xeon).", "rev-vdW-DF2 relaxation of a slab in our DFT code (96 atoms): 58 s on 16 vCPUs (AMD EPYC).", "rev-vdW-DF2 single point on a slab in our DFT code, with a search for lower electronic states, 3 runs (96 to 104 atoms): 37 to 564 s each on 16 vCPUs (AMD EPYC).", "r²SCAN+rVV10 single point on a slab in our DFT code, with a search for lower electronic states, 2 runs (96 to 104 atoms): 276 to 729 s each on 16 vCPUs (AMD EPYC, Intel Xeon).", "optB88-vdW single point on a slab in our DFT code, with a search for lower electronic states, 2 runs (96 to 104 atoms): 70 to 128 s each on 16 vCPUs (AMD EPYC, Intel Xeon).", "RPBE single point on a slab in our DFT code, with a search for lower electronic states, 2 runs (96 to 104 atoms): 52 to 287 s each on 16 vCPUs (AMD EPYC, Intel Xeon).", "searches for saddles and their ends with a learned potential, and not DFT (104 atoms): 21 s on one shared H100.", "rev-vdW-DF2 force constants of an adsorbate by finite differences in our DFT code, 2 runs (104 atoms): 882 to 1,041 s each on 16 vCPUs (AMD EPYC, Intel Xeon)."]}